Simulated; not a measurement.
{"formula": "Sr2ZrIrO6", "space_group": "Fm-3m", "property": "magnetocrystalline anisotropy and orbital moments", "method": {"name": "r²SCAN with spin–orbit coupling, by second variation with a local stand-in for r²SCAN's exchange–correlation kernel in the spins' response", "program": "dft", "known_error": "On 20 ferromagnetic metals in our tests, given their measured structures and orders, it had the measured easy direction for 15 and the anisotropy constant within a factor of two for 10, but another order can reverse its sign."}, "notes": ["These values belong to the calculated collinear order, which may well not be the real one, and another order would have others.", "The finest k-mesh has 343 points, with 82 empty bands and a smearing of 0.1 eV.", "By its cubic symmetry the crystal has no anisotropy of second order.", "The remaining notes are on the crystal's structure and ground state.", "Without a U, r²SCAN can turn an insulating oxide or halide with moments into a metal.", "The magnetic orders were compared without spin–orbit coupling, which is strong on Ir, and can change which is lowest.", "r²SCAN can give a metal moments that are too large, or that the real one lacks, and can choose the wrong order."], "caution": "The crystal's structure or ground state is in some doubt; see the notes after the results.", "structure": {"cell": {"a": 8.074}, "sites": [["Sr", "8c", 0.25, 0.25, 0.25], ["Zr", "4a", 0, 0, 0], ["Ir", "4b", 0.5, 0.5, 0.5], ["O", "24e", 0.2547, 0, 0]], "relaxed_in": "r²SCAN", "starting_structure": "a calculated one from the Alexandria database"}, "values": {"anisotropy_constant_MJ_per_m3": null}, "ground_state": {"method": "r²SCAN", "program": "dft", "energy_above_hull_meV_per_atom": 10, "magnetic_order": "ferromagnetic"}, "notes_on_the_results": {"notes": ["None of the figures below is given as a value, since it is an oxide or a halide that comes out as a metal, which is often false and then spoils the anisotropy.", "Spin–orbit coupling is added to the collinear state by second variation. In r²SCAN the spin moments within atomic spheres are Ir 0.46, O 0.06 μB. The net spin moment gives μ₀M = 0.09 T.", "Orbital moments within atomic spheres, in second variation, with the spins along a, and positive where parallel to the atom's spin: Zr −0.002; Ir 0.214; O 0.011 μB.", "The remaining notes are on the crystal's structure and ground state.", "The crystal lies 10 meV per atom above another structure of this formula, one built by analogy with a form of Sr₂LuIrO₆, in space group P2_1/c.", "The Ir ions lie on a symmetry axis and, by a rough count from the net moment, may have their d level partly filled. Uniform strains that split it led to no clearly lower state, but no run started from a Jahn–Teller distortion that alternates from ion to ion. So r²SCAN could have missed a gap that needs such a distortion, or an order of the orbitals or charges.", "Spin–orbit coupling takes the ground state's largest spin moment from 0.46 to 0.13 μB."]}, "run_times": {"this_property": ["r²SCAN single point with force-theorem magnetic anisotropy (10 atoms, 7×7×7 k-mesh, spin-polarised): 24 s on 4 vCPUs (Intel Xeon)."]}}